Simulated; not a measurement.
{"formula": "Ru2CrSn", "space_group": "Fm-3m", "property": "optical response and colour of a metal", "method": {"name": "r²SCAN", "program": "dft", "known_error": "In our tests on 21 metals, its reflectance near 633 nm missed the measured one by 4 percentage points in the median, but by 19 to 28 in copper, TiN and AuAl₂, and in an earlier test by 38 in VN."}, "notes": ["The spectrum is that of independent particles, without local fields or spin–orbit coupling. The free electrons' damping isn't calculated, but taken as 0.1 eV. The transitions between bands are smeared by 0.1 eV, and their lifetimes, which would smooth peaks and dips, are left out.", "A reflectance is a flat surface's at normal incidence, and the colour is that of its mirror reflection in daylight. They and ε are means over polarisations. The film is free-standing and has that mean ε, and the sunlight is AM1.5G. The sphere is far smaller than the wavelength, and a value for a range is a mean over photon energy. The dip is the lowest clear local minimum from 390 to 750 nm, and its place is only rough.", "These are the figures of the magnetic order that is given, and can change much with that order. The plasma energy and colour can be far off if the moments are false. Its magnetic order, with its orbitals, has less symmetry than the structure, and so adds to any difference between polarisations. Domains, or warmth, would average that part out.", "The remaining notes are on the crystal's structure and ground state.", "r²SCAN can give a metal moments that are too large, or that the real one lacks, and can choose the wrong order."], "caution": "Some of these results are doubtful; see the notes after them.", "values": {"unscreened_plasma_energy_of_free_electrons_eV": null, "lowest_plasmon_eV": null, "interband_onset_eV": 0.52, "reflectance_percent": {"450 nm": 58, "550 nm": 59, "633 nm": 59, "650 nm": 58}, "permittivity_at_633_nm": {"ε1": 18, "ε2": 37}, "dip_in_reflectance": {"wavelength_nm": 400, "reflectance_percent": 54}, "interband_ε2": {"0.5 eV": 0.83, "0.75 eV": 7.8, "1 eV": 16, "1.25 eV": 38, "1.5 eV": 36, "2 eV": 38, "3 eV": 23, "5 eV": 7.2}, "colour_CIELAB": {"L*": 81, "a*": 0, "b*": 1, "C*": 1}, "sunlight_absorbed_by_an_opaque_piece_percent": 42, "daylight_through_a_10_nm_film_percent": 12, "width_of_hyperbolic_range_eV": null, "absorption_of_a_small_sphere_in_water_um2_per_um3": {"400 to 700 nm": 8.3, "700 to 1350 nm": 2.0}, "mean_interband_ε2_from_800_to_2500_nm": 21}, "structure": {"cell": {"a": 6.189}, "sites": [["Ru", "8c", 0.25, 0.25, 0.25], ["Cr", "4a", 0, 0, 0], ["Sn", "4b", 0.5, 0.5, 0.5]], "relaxed_in": "r²SCAN", "starting_structure": "a calculated one from the Materials Cloud three-dimensional crystals database, as copied in the data set Massive Atomic Diversity"}, "ground_state": {"method": "r²SCAN", "program": "dft", "energy_above_hull_meV_per_atom": 0, "magnetic_order": "antiferromagnetic"}, "notes_on_the_results": {"notes": ["In this method it is a semimetal, whose few free carriers depend on how the Fermi level is smeared. Their plasma energy comes out about 0.4 eV, which is too rough to count as a value, and the plasmon gets none either.", "Up to 8 eV, the mean ε₂ of the transitions between bands has local peaks of 41 at 1.4 eV and 11 at 5.5 eV. It first reaches 1 at 0.52 eV.", "At 633 nm, depending on the polarisation, the reflectance runs from 58 to 61%, a contrast of 3 points.", "The absorption of a small sphere of it in water has no strong, clear peak between 0.5 and 5 eV, but rises to 73 μm² per μm³ by 5 eV. The sphere's plasmon needs ε₁ near −3.5 and a small ε₂.", "From 3.20 eV to 3.65 eV, ε₁ is negative for one polarisation and positive for another, and that is the widest of several such stretches. But to count as hyperbolic it has to be larger in size than ε₂ in both, and no such range is 0.05 eV wide. Within that stretch it comes nearest at 3.38 eV, where ε is −1.6 + 22i along b and 1.5 + 20i along c.", "The order of its spins splits polarisations that the structure makes alike, so its contrast between polarisations and any hyperbolic range may owe something to that order, and aren't given as values.", "The remaining notes are on the crystal's structure and ground state.", "Spin–orbit coupling takes the ground state's density of states at the Fermi level from 0.04 to 0.43 per eV per atom."]}, "run_times": {"this_property": ["r²SCAN single point with independent-particle optics (16 atoms, 1,024 k-points, 133 empty bands, spin-polarised): 1.8 h on 16 vCPUs (AMD EPYC)."]}}